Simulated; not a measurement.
{"formula": "KCeCoS3", "space_group": "Cmcm", "property": "magnetic ground state among collinear orders", "method": {"name": "r²SCAN", "program": "dft", "known_error": "On compounds of Ce, Yb and the actinides in our tests, it told rightly whether a magnet has a net moment or is an antiferromagnet in 29 of 41, and gave moments to 30 of 43 that have no magnetic order. Its competing phases and elements may have used any of our builds. Put on one zero, their energies agreed within 0.13 meV per atom in nine of ten, but about one magnetic run in fifty ended in another state."}, "notes": ["The moments are spins alone, and a site's is that within a sphere whose radius is about 0.4 of its atom's shortest bond.", "A label such as S1 counts that element's sites, in the structure's order.", "r²SCAN leaves the 4f electron of trivalent Ce at the Fermi level, which can make an insulator a metal. A partly filled 4f shell has several states in r²SCAN, and a calculation can end in one that is up to 0.1 eV per atom above the lowest.", "Plain r²SCAN's moments in the antiferromagnetic metals that we tested were about right where the measured ones are large, but 1 to 2 μB too high where those are about 2 μB or less. Plain r²SCAN also gives moments, small or large, to many metals that have no magnetic order.", "Without a U, r²SCAN can turn an insulating sulfide or selenide with moments into a metal, as r²SCAN did GaV₄S₈ in our tests, though most such metals had no gap in HSE06 either.", "The moment on Ce is the spin alone, without the orbital moment, which opposes the spin and is usually larger."], "caution": "Some of these results are doubtful; see the notes after them.", "structure": {"cell": {"a": 4.04, "b": 13.997, "c": 10.697}, "sites": [["K", "4c", 0, 0.2589, 0.25], ["Ce", "4a", 0, 0, 0], ["Co", "4c", 0, 0.5331, 0.25], ["S", "4c", 0, 0.9388, 0.25], ["S", "8f", 0, 0.3751, 0.575]], "relaxed_in": "r²SCAN", "starting_structure": "a calculated one from the Alexandria database"}, "values": {"magnetic_order": "antiferromagnetic", "kind_of_order_is_decided_in_this_method": false, "net_moment_μB_per_formula_unit": 0.0, "site_moments_μB": {"Ce": [0.68, -0.68], "Co": [2.21, -2.21], "S1": [0.09, -0.09], "S2": [0.08, -0.08]}, "list_of_orders": [{"order": "the ground state's order (spins opposed in none of the Co–Co pairs at 4.04 Å, none at 5.43 Å, all at 7.28 Å, none of the Ce–Ce pairs at 5.35 Å and all of the Ce–Co pairs at 3.38 Å)", "energy_meV_per_magnetic_atom": -0.4}, {"order": "Ce opposed to Co (spins opposed in none of the Co–Co pairs at 4.04 Å, none at 5.43 Å, none at 7.28 Å, none of the Ce–Ce pairs at 5.35 Å and all of the Ce–Co pairs at 3.38 Å)", "energy_meV_per_magnetic_atom": 0}, {"order": "spins opposed in none of the Co–Co pairs at 4.04 Å, none at 5.43 Å, none at 7.28 Å, all of the Ce–Ce pairs at 5.35 Å and half of the Ce–Co pairs at 3.38 Å", "energy_meV_per_magnetic_atom": 15.2}, {"order": "spins opposed in all of the Co–Co pairs at 4.04 Å, none at 5.43 Å, half at 7.28 Å, all of the Ce–Ce pairs at 5.35 Å and half of the Ce–Co pairs at 3.38 Å", "energy_meV_per_magnetic_atom": 22}]}, "ground_state": {"method": "r²SCAN", "program": "dft", "energy_above_hull_meV_per_atom": 32}, "notes_on_the_results": {"notes": ["By their coarse meshes of k-points, the list's energies can be several meV off.", "The magnetic order is undecided, since the lowest states are too close to rank with confidence. One of them has a net moment of 2.0 μB per formula unit, and the values are for another. Co spins are parallel out to 6.77 Å, and opposed in all of the Co–Co pairs at 7.28 Å and in none at 8.08 Å. Ce spins are parallel out to 6.70 Å, and opposed in all of the Ce–Ce pairs at 7.28 Å and in none at 8.08 Å. The spins form alternating (012) layers, 2.5 Å apart.", "This is the lowest state found from 12 collinear starts. The list's distances and energies, per Ce or Co atom, are from rougher runs with fewer k-points, on the structure relaxed from parallel spins. With the full k-points, and relaxed only where that promised a gain, this state lies 0.4 meV per Ce or Co atom below the state that parallel spins led to. Relaxing this order promised next to no gain, so its structure is the one to which the parallel start relaxed. Some spins of a parallel start turned over by themselves, so there is no relaxed parallel state to compare with. The list leaves out further states, from +30 up."]}}